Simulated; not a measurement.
{"formula": "Sr2Ni4InSb3", "space_group": "P-4m2", "property": "electric field gradients and quadrupole couplings", "method": {"name": "r²SCAN", "program": "our DFT code", "known_error": "In our tests on 74 crystals, 83 quadrupole couplings of various elements lay typically 10% from the measured ones, and within 25% four times in five, though small ones can be far off."}, "notes": ["The gradients are for atoms at rest. Vzz is the tensor's principal value of largest size. A coupling is the size of eQVzz/h, for the isotope's tabulated quadrupole moment Q (Stone, IAEA, INDC(NDS)-0833, 2021). A site's number counts its element's sites in the structure's order.", "Spin–orbit coupling is left out, which can move the gradients at and beside In and Sb. In our tests it moved some heavy elements' by next to nothing, and Bi's in Bi₂Se₃ by over half."], "caution": "Some of these results are doubtful; see the notes after them.", "structure": {"cell": {"a": 4.447, "c": 10.356}, "sites": [["Sr", "2g", 0, 0.5, 0.2408], ["Ni", "1a", 0, 0, 0], ["Ni", "1b", 0.5, 0.5, 0], ["Ni", "2g", 0, 0.5, 0.6292], ["In", "1c", 0.5, 0.5, 0.5], ["Sb", "1d", 0, 0, 0.5], ["Sb", "2g", 0, 0.5, 0.8759]], "relaxed_in": "r²SCAN", "starting_structure": "a calculated one from the Alexandria database"}, "values": {"sites": {"Sr": {"Vzz_1e21_V_per_m2": 1.67, "asymmetry": 0.96, "isotope": "87Sr", "quadrupole_coupling_size_MHz": 12.3, "highest_NQR_line_MHz": 1.89}, "Ni1": {"Vzz_1e21_V_per_m2": 0.52, "asymmetry": 0.0, "isotope": "61Ni", "quadrupole_coupling_size_MHz": 2.03, "highest_NQR_line_MHz": 1.02}, "Ni2": {"Vzz_1e21_V_per_m2": 0.1, "asymmetry": 0.0, "isotope": "61Ni", "quadrupole_coupling_size_MHz": 0.392, "highest_NQR_line_MHz": 0.196}, "Ni3": {"Vzz_1e21_V_per_m2": -2.46, "asymmetry": 0.93, "isotope": "61Ni", "quadrupole_coupling_size_MHz": 9.64, "highest_NQR_line_MHz": 5.47}, "In": {"Vzz_1e21_V_per_m2": -9.54, "asymmetry": 0.0, "isotope": "115In", "quadrupole_coupling_size_MHz": 178, "highest_NQR_line_MHz": 29.7}, "Sb1": {"Vzz_1e21_V_per_m2": -14.2, "asymmetry": 0.0, "Vzz_axis": "along c", "isotope": "121Sb", "quadrupole_coupling_size_MHz": 186, "highest_NQR_line_MHz": 55.8}, "Sb2": {"Vzz_1e21_V_per_m2": 2.56, "asymmetry": 0.44, "Vzz_axis": "along c (towards a neighbouring Ni)", "isotope": "121Sb", "quadrupole_coupling_size_MHz": 33.6, "highest_NQR_line_MHz": 9.74}}}, "ground_state": {"method": "r²SCAN", "program": "our DFT code", "energy_above_hull_meV_per_atom": 37, "magnetic_order": "none"}, "notes_on_the_results": {"notes": ["By Löwdin's projections, Sb1's p orbital along the axis of Vzz holds 1.30 electrons, and the two across it 1.11 each on average; Sb2's p orbital along the axis of Vzz holds 1.22 electrons, and the two across it 1.26 each on average. These counts move charge from anions to cations, so they compare only between sites with like neighbours, and to about 0.03 electron. In our tests an imbalance of under 0.2 electron followed the gradient poorly.", "The gradient at Ni1, Ni2 and Ni3 is less sure than the known error says. In our repeats of gradients over 0.3 × 10²¹ V/m² that passed our other checks, our DFT code's and VASP's sizes differed by over a quarter at 17 of 48 sites of Ni and 12 of 44 of Ir, against 4% of all others.", "At Sr, Ni1, Ni2, Ni3 and In, a coarser mesh of k-points may change the gradient by up to a quarter, or by 0.04 × 10²¹ V/m² where it is small.", "Where the asymmetry is near 1, Vzz's sign and axis say little."]}, "run_times": {"this_property": ["Our DFT code, r²SCAN single point with electric field gradients, 2 runs (10 atoms): 22 s (968 k-points) and 36 s (1,960 k-points) on 16 vCPUs (AMD EPYC).", "Our DFT code, r²SCAN single point (10 atoms, 432 k-points): 56 s on 4 vCPUs (AMD EPYC).", "Together these used 19 vCPU-minutes."]}}